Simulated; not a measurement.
{"formula": "Li2MgBr4", "space_group": "Cmmm", "property": "point defect", "of": {"defect": "Cu on Mg's site"}, "method": {"name": "r²SCAN supercell at one k-point, searched from several starting structures in PBEsol, corrected for its size, and set against HSE06's band edges", "program": "VASP 6.6.1, with our DFT code for the band edges and the permittivity, and pydefect 0.10.1 for the correction", "known_error": "Twenty-nine levels of Ti to Cu, nearly all in tetrahedral semiconductors, were 0.2 eV from measured ones on average, but both in gaps of over 3.5 eV were 0.8 too high; formation energies were 0.5 eV off for Schottky and Frenkel pairs, nearly all in halides, and a like calculation of neutral oxygen vacancies was 0.8 eV off."}, "notes": ["Charges from +1 to −3 were calculated, in a supercell of 56 atoms whose images lie 11.0 Å apart. There, at one mean-value k-point, away from Γ, VASP relaxed 19 defect structures with PBEsol, and then, with r²SCAN, the best at each charge that the defect held. A relaxation stops, often at its first step in the second functional, once it is predicted to gain under 4 meV more in the first or 8 meV in the second, and that gain is counted. One that runs out of steps may have up to 50 meV left. The size correction (after Kumagai and Oba) uses a static permittivity of 9.3 to 10.4 by axis.", "Aligned by the mean electrostatic potential, HSE06's valence-band top lies 0.47 eV below r²SCAN's, and its conduction-band bottom 0.06 eV below r²SCAN's, whose gap is 5.39 eV with the supercell's settings. Unless it is said below, a deep level stays put while those edges move, so its depth changes by that edge's shift.", "Each charge's spin was chosen at a k-point that splits degenerate levels, and in PBEsol unless another came close there, so a higher one may be the true one. Only the nearest neighbours are listed, so longer bonds may be left out. HSE06 often makes so wide a gap too narrow, by a few tenths of an eV or, in the widest, by over 2 eV, so levels may lie further from one edge or both than is given, and one just inside the true gap may be missed. The edges' error also passes into the formation energies of charged states, and of those with a shallow or localised carrier.", "The remaining notes are on the crystal's structure and ground state.", "The gap of a halide in r²SCAN is typically 25 to 35% too narrow, by our tests."], "caution": "Some of these results are doubtful; see the notes after them.", "structure": {"cell": {"a": 7.791, "b": 11.025, "c": 3.864}, "sites": [["Li", "4e", 0.25, 0.25, 0], ["Mg", "2c", 0.5, 0, 0.5], ["Br", "4g", 0.2615, 0, 0], ["Br", "4j", 0, 0.2579, 0.5]], "relaxed_in": "r²SCAN", "starting_structure": "a calculated one from the Materials Project"}, "values": {"host_band_gap_eV": 5.8, "stable_charges": [1, 0, -1, -3], "transition_levels": [{"charges": "+1/0", "above_valence_band_eV": 0.98, "below_conduction_band_eV": 4.82}, {"charges": "0/-1", "above_valence_band_eV": 2.52, "below_conduction_band_eV": 3.28}, {"charges": "-1/-3", "above_valence_band_eV": 5.57, "below_conduction_band_eV": 0.23}], "formation_energy_with_fermi_level_at_valence_band_top_eV": {"+1": 0.17, "0": 1.15, "-1": 3.67, "-2": 9.87, "-3": 14.81}, "formation_energy_with_fermi_level_in_mid_gap_eV": 0.77, "growth_for_these_energies": {"favours_the_defect": "most", "chemical_potentials_from_elements_at_0_K_eV": {"Cu": 0.0, "Mg": -2.99}, "in_equilibrium_with": ["Br₂ gas at 1000 K and 1 bar", "elemental Cu", "solid MgBr₂ from the Materials Project"]}, "unpaired_electrons": {"+1": 2, "0": 1, "-1": 0, "-3": 0}, "capture_of_a_carrier": {"charge_before": 0, "captures": "electron", "zero_phonon_line_eV": 3.28, "relaxation_energy_eV": 0.71, "mean_phonon_energy_meV": 27, "huang_rhys_factor": 26.6, "classical_barrier_to_nonradiative_capture_eV": 2.33, "emission_peak_if_radiative_eV": 2.57, "emission_width_at_300_K_eV": 0.47}}, "ground_state": {"method": "r²SCAN", "program": "our DFT code", "energy_above_hull_meV_per_atom": 2, "magnetic_order": "none"}, "notes_on_the_results": {"notes": ["The level (−1/−3) takes more than one electron at once (negative U), and there the charge −2 lies 0.62 eV higher.", "At a charge of −1, it has 6 Br at 2.69 to 2.73 Å, where Mg had 6 Br at 2.68 Å. At a charge of 0, with one unpaired electron and 57% of the atoms' spin on one Cu, it has 6 Br at 2.52 to 2.87 Å, where Mg had 6 Br at 2.68 Å. At a charge of +1, with two unpaired electrons and 39% of the atoms' spin on one Cu, it has 6 Br at 2.56 Å, where Mg had 6 Br at 2.68 Å. At a charge of −3, it has 1 Br at 2.42 Å, 4 Li at 2.49 to 2.92 Å and 1 Mg at 2.51 Å, where Mg had 6 Br at 2.68 Å (of which 5 Br are now 3.18 to 3.88 Å away), and lies 0.9 Å off the site, and 2 Li atoms have moved 2.3 Å towards the defect's site.", "These energies put the crystal 2 meV per atom above its competing phases of other formulas, which is within the functional's error, so it is taken as level with them, which narrows the chemical potentials' range or fixes them.", "At a charge of 0 the defect can capture an electron from the conduction-band bottom, which frees 3.28 eV. The atoms then move, by 4.0 amu^½ Å in mass-weighted distance, and give 0.71 eV to phonons, so the emission peaks at 2.57 eV. Of that relaxation, 0.37 eV is the correction for the cell's size, mostly for the ions' polarisation beyond it. The motion and its forces are only those within the cell. By the forces that set off that motion, the phonons' mean energy is 27 meV, and so the Huang–Rhys factor is 27. That makes the band 0.32 eV wide at half its height in the cold, and 0.47 eV at 300 K. The two states' parabolas cross 2.3 eV up, which is the classical barrier to capture without light. Any error in HSE06's gap passes into these energies. Stiff modes rule the phonons' mean energy, so the Huang–Rhys factor is a lower bound. This isn't the light of a transition within Cu's own d or f shells, which wasn't calculated. In our tests in GaN, this method's emission peaks were 0.15 to 0.9 eV too low.", "Where Cu has a partly filled d or f shell, its levels are less sure, since r²SCAN misplaces such a shell. That near the conduction-band bottom, and at so high a charge, (−1/−3) may not lie in the gap at all, given the error of the correction for the cell's size.", "Br₂ is taken as no richer than at 1000 K and 1 bar, and all else is at 0 K. With the Fermi level less than 2.13 eV below the conduction-band bottom its energy is below zero, so it would form until it had pushed the Fermi level back.", "The remaining notes are on the crystal's structure and ground state.", "Learned potentials relaxed some other structures of this formula and put them higher, and DFT didn't calculate them, so one may still be lower."]}, "run_times": {"this_property": ["Our DFT code, r²SCAN single point (7 atoms, 54 k-points): 5 s on 4 vCPUs (Intel Xeon).", "Our DFT code, HSE06 single point with band energies (7 atoms, 45 k-points, bands at 1 k-point): 10 s on 16 vCPUs (Intel Xeon).", "Our DFT code, r²SCAN single point with band energies (7 atoms, 128 k-points, bands at 4 k-points): 6 s on 4 vCPUs (Intel Xeon).", "Our DFT code, r²SCAN DFPT Γ-point phonons, permittivity and Born charges with their ground state (7 atoms, 54 k-points, further k-points of its own for the field's response): 15 s on 16 vCPUs (AMD EPYC).", "pydefect, finite-size charge corrections, 23 runs: 2 to 3 s each on 4 vCPUs (AMD EPYC), summing to 56 s.", "Its runs, timed or not, include those on the perfect crystal, and any on an element, but not those behind its hull of competing phases."]}}